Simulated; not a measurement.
{"formula": "ZrV2", "space_group": "Fd-3m", "property": "optical response and colour of a metal", "method": {"name": "r²SCAN", "program": "dft", "known_error": "In our tests on 21 metals, its reflectance near 633 nm missed the measured one by 4 percentage points in the median, but by 19 to 28 in copper, TiN and AuAl₂, and in an earlier test by 38 in VN."}, "notes": ["The spectrum is that of independent particles, without local fields or spin–orbit coupling. The free electrons' damping isn't calculated, but taken as 0.1 eV. The transitions between bands are smeared by 0.1 eV, and their lifetimes, which would smooth peaks and dips, are left out.", "A reflectance is a flat surface's at normal incidence, and the colour is that of its mirror reflection in daylight. They and ε are means over polarisations. The film is free-standing and has that mean ε, and the sunlight is AM1.5G. The sphere is far smaller than the wavelength, and a value for a range is a mean over photon energy.", "These are the figures of the magnetic order that is given, and can change much with that order. The plasma energy and colour can be far off if the moments are false. Its magnetic order, with its orbitals, has less symmetry than the structure, and so adds to any difference between polarisations. Domains, or warmth, would average that part out.", "The lowest plasmon is taken as the first energy at which ε₁ rises through zero with an ε₂ under 2, or under 5 if that zero is sharp. The strongest peak of energy loss can lie far higher. Over 8 eV ε₁ often grazes zero, so the plasmon can be many eV wide, and another zero could have counted. Its energy hasn't been tested against measurement.", "The remaining notes are on the crystal's structure and ground state.", "A real form can lie above another if it is made at high pressure or temperature. DFT can also misrank two forms, as r²SCAN puts rutile above anatase, and hcp Co above bcc.", "r²SCAN can give a metal moments that are too large, or that the real one lacks, and can choose the wrong order."], "caution": "The crystal's structure or ground state is in some doubt; see the notes after the results.", "structure": {"origin_choice": 2, "cell": {"a": 7.42}, "sites": [["Zr", "8a", 0.125, 0.125, 0.125], ["V", "16d", 0.5, 0.5, 0.5]], "relaxed_in": "r²SCAN", "starting_structure": "a measured one from the Crystallography Open Database"}, "values": {"unscreened_plasma_energy_of_free_electrons_eV": 3.38, "lowest_plasmon_eV": 9.67, "interband_onset_eV": null, "reflectance_percent": {"450 nm": 61, "550 nm": 62, "633 nm": 62, "650 nm": 62}, "permittivity_at_633_nm": {"ε1": -0.72, "ε2": 35}, "interband_ε2": {"0.5 eV": 119, "0.75 eV": 51, "1 eV": 30, "1.25 eV": 28, "1.5 eV": 29, "2 eV": 34, "3 eV": 17, "5 eV": 9.5}, "plasmonic_quality_−ε1/ε2_at_633_nm": 0.02, "colour_CIELAB": {"L*": 83, "a*": 1, "b*": 1, "C*": 2}, "sunlight_absorbed_by_an_opaque_piece_percent": 37, "daylight_through_a_10_nm_film_percent": 15, "width_of_hyperbolic_range_eV": null, "absorption_of_a_small_sphere_in_water_um2_per_um3": {"400 to 700 nm": 11, "700 to 1350 nm": 4.5}, "mean_interband_ε2_from_800_to_2500_nm": 43}, "ground_state": {"method": "r²SCAN", "program": "dft", "energy_above_hull_meV_per_atom": 63, "magnetic_order": "antiferromagnetic", "kind_of_order_is_decided_in_this_method": false}, "notes_on_the_results": {"notes": ["The free electrons' plasma energy is 3.38 eV (3.5 along a, 3.3 along c and 3.3 along b). The mean ε₁ first rises through zero at 1.19 eV, but with an ε₂ of 28 that is too damped to count as a plasmon. The lowest zero that is sharp, or has little loss, is the plasmon at 9.67 eV.", "Up to 8 eV, the mean ε₂ of the transitions between bands has a local peak of 35 at 1.9 eV. It is already over 1 at 0.3 eV, the lowest energy that is looked at, so no onset is given. A clear window, in which it stays under 1 just above the plasmon, is looked for only where the plasmon lies under 5 eV.", "At 633 nm, depending on the polarisation, the reflectance runs from 61 to 64%, a contrast of 3 points.", "The absorption of a small sphere of it in water has no strong, clear peak between 0.5 and 5 eV, but rises to 56 μm² per μm³ by 5 eV. The sphere's plasmon needs ε₁ near −3.5 and a small ε₂.", "From 1.16 eV to 1.21 eV, ε₁ is negative for one polarisation and positive for another. But to count as hyperbolic it has to be larger in size than ε₂ in both, and no such range is 0.05 eV wide. Within that stretch it comes nearest at 1.20 eV, where ε is −0.89 + 21i along a and 1.3 + 32i at 45° from b.", "The order of its spins splits polarisations that the structure makes alike, so its contrast between polarisations and any hyperbolic range may owe something to that order, and aren't given as values.", "The remaining notes are on the crystal's structure and ground state.", "Another structure of this formula, one from the Materials Project in space group P6_3/mmc, lies 15 meV per atom below the crystal.", "The magnetic order is undecided, since the lowest states are too close to rank with confidence.", "In its magnetic order, a distortion strains the crystal by up to 0.3%, which is averaged out in the structure that is given."]}, "run_times": {"this_property": ["r²SCAN single point with independent-particle optics (6 atoms, 10×10×10 k-mesh, 61 empty bands, spin-polarised): 9.1 min on 16 vCPUs (AMD EPYC)."]}}